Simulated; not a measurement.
{"formula": "Ni5Ga4Al", "space_group": "P4/mmm", "property": "orbital make-up of the electronic states", "method": {"name": "r²SCAN, with Löwdin's projections of the states", "program": "our DFT code", "known_error": "In our tests on 61 crystals, our DFT code and VASP agreed within 0.05 eV on a centre and 1 point on a share nine times in ten, but another choice of orbitals often changes a share by 10 to 60% of itself, and typically moves a centre by 0.1 eV, or by 0.3 for an early metal's d and 0.7 for a metal's p."}, "notes": ["Our DFT code projects the states on free atoms' orbitals, made orthogonal by Löwdin's method, and our own script averages over energy, so counts and shares are approximate.", "A shell's centre is the mean energy of the middle 80% of its filled states, over all its element's atoms, and its marks are the means around their 10% and 90% points. Its count includes its share of the bonds, so a formally empty shell has one too.", "Energies are from the Fermi level, and states are counted down to −12 eV, or −17 for Ga 4s, Ga 4p and Al 3p. A shell may have gaps between its marks, so its centre is a mean and needn't be a level. Weight in a distant band can pull a mark far out, and the centre too.", "Densities of states are of both spins, and are converged to about 5%, except beside narrow peaks and in dips. Those at the Fermi level are averaged over about 0.1 eV, so beside a steep edge they take in its tail.", "The rest of the states lies in shells that aren't named, such as most elements' outer s, or in no orbital, as between the atoms. Most metals' empty p shells aren't projected on, so their neighbours' counts and shares take in part of that weight."], "structure": {"cell": {"a": 2.882, "c": 14.296}, "sites": [["Ni", "1a", 0, 0, 0], ["Ni", "2g", 0, 0, 0.2006], ["Ni", "2g", 0, 0, 0.4008], ["Ga", "2h", 0.5, 0.5, 0.1003], ["Ga", "2h", 0.5, 0.5, 0.3012], ["Al", "1d", 0.5, 0.5, 0.5]], "relaxed_in": "r²SCAN", "starting_structure": "a calculated one from the Alexandria database"}, "values": {"filled_shells": {"Ni 3d": {"electrons_per_atom": 8.9, "centre_eV": -2.24, "lower_mark_eV": -4.0, "upper_mark_eV": -1.0}, "Ga 4s": {"electrons_per_atom": 1.1, "centre_eV": -7.9, "lower_mark_eV": -11.0, "upper_mark_eV": -4.3}, "Ga 4p": {"electrons_per_atom": 2.4, "centre_eV": -4.8, "lower_mark_eV": -9.4, "upper_mark_eV": -1.4}, "Al 3p": {"electrons_per_atom": 2.4, "centre_eV": -4.67, "lower_mark_eV": -8.8, "upper_mark_eV": -1.3}}, "states_at_the_fermi_level_per_eV_per_atom": 0.4, "mean_states_per_eV_per_atom_in_ranges_from_the_fermi_level": {"−1.5 to 0 eV": 0.58, "−0.3 to 0 eV": 0.47, "0 to 0.3 eV": 0.36, "0 to 1.5 eV": 0.25}, "shares_at_the_fermi_level_percent": {"Ni 3d": 60, "Ga 4p": 23, "Al 3p": 5, "Ga 4s": 5, "the rest": 7}, "states_at_the_fermi_level_per_eV_per_atom_of_its_element": {"Ni 3d": 0.48, "Ga 4s": 0.048, "Ga 4p": 0.23, "Al 3p": 0.22}}, "ground_state": {"method": "r²SCAN", "program": "our DFT code", "energy_above_hull_meV_per_atom": 31, "magnetic_order": "none"}, "notes_on_the_results": {"notes": ["Within 1.5 eV of the Fermi level the density of states, per eV and atom and averaged over about 0.1 eV, is highest (1.57) at the lower end of that range. Within 1.5 eV of the Fermi level it is lowest (0.15) at the upper end of that range."]}, "run_times": {"this_property": ["Our DFT code, r²SCAN single point with density of states (10 atoms, 432 k-points, 2,645-point k-mesh for the density of states): 14 s on 16 vCPUs (AMD EPYC)."]}}